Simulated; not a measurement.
{"formula": "SrSc4Au5", "space_group": "P4/mmm", "property": "plasma frequency and Fermi velocity", "method": {"name": "r²SCAN", "program": "The DFT code and BoltzTraP2 26.3.1", "known_error": "In our tests on 28 metals, its plasma frequencies missed the measured ones by 13% in the median and were mostly too high, most of all in the magnets Fe and FeSn, at 1.7 and 2.6 times the measured."}, "notes": ["BoltzTraP2 interpolated the bands from 1680 irreducible k-points. The sums over the Fermi surface are at 300 K, without spin–orbit coupling. The plasma frequency is Drude's, unscreened. All electrons are taken to have one mean free path λ, which isn't calculated. Correlations that make electrons heavier are left out."], "structure": {"cell": {"a": 3.443, "c": 17.477}, "sites": [["Sr", "1a", 0, 0, 0], ["Sc", "2g", 0, 0, 0.2137], ["Sc", "2g", 0, 0, 0.4053], ["Au", "1d", 0.5, 0.5, 0.5], ["Au", "2h", 0.5, 0.5, 0.1301], ["Au", "2h", 0.5, 0.5, 0.3103]], "relaxed_in": "r²SCAN", "starting_structure": "a calculated one from the Alexandria database"}, "values": {"plasma_frequency_eV": 4.39, "rms_fermi_velocity_1e5_m_per_s": 4.95, "resistivity_times_mean_free_path_1e-16_ohm_m2": 13.6, "lowest_plasma_frequency_eV": 2.51, "highest_plasma_frequency_eV": 5.07, "resistivity_times_mean_free_path_along_best_axis_1e-16_ohm_m2": 10.5, "resistivity_times_mean_free_path_along_worst_axis_1e-16_ohm_m2": 34.1}, "ground_state": {"method": "r²SCAN", "program": "dft", "energy_above_hull_meV_per_atom": 29, "magnetic_order": "none"}, "notes_on_the_results": {"notes": ["The plasma frequency is 5.07 eV in the ab plane and 2.51 along c, with a root mean square of 4.39. On their own k-mesh, these sums have 0.62 states per eV and atom at the Fermi level.", "The resistivity times λ is 10.5 × 10⁻¹⁶ Ω m² in the ab plane and 34.1 along c, with a harmonic mean of 13.6."]}, "run_times": {"this_property": ["r²SCAN single point with band energies (10 atoms, 256 k-points, bands at 56 k-points): 27 s on 4 vCPUs (AMD EPYC).", "r²SCAN single point with band energies, 9 runs (10 atoms, 256 k-points): from 13 s (bands at 275 k-points) to 33 s (bands at 840 k-points) on 16 vCPUs (AMD EPYC), summing to 3.4 min.", "BoltzTraP2, band interpolation and Boltzmann transport, 5 runs (10 atoms, 9 bands): from 7 s (126 irreducible k-points) to 27 s (1,680 irreducible k-points) on 4 vCPUs (AMD EPYC), summing to 60 s.", "Together these used 60 vCPU-minutes."]}}